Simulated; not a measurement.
{"formula": "Sn3Ge", "space_group": "P-4m2", "property": "dilute substitutional solute", "of": {"solute": "W"}, "method": {"name": "r²SCAN supercell, relaxed in a fixed cell and corrected for its strain", "program": "dft", "known_error": "In pure non-magnetic metals, plain r²SCAN missed 22 measured heats of solution by 0.13 eV on average and up to 0.5, 32 changes of volume by 0.6 Å³ and up to 3.8, with transition metals' the worst, and 18 bindings with a vacancy by 0.07 eV and up to 0.2, and all three heats at saturation were 0.3 to 0.7 eV too high; no compound was checked."}, "notes": ["One atom of W took the place of one of Sn or Ge in a supercell of 48 atoms that repeats every 11.9 Å, and the atoms were relaxed in the fixed cell. Each of three unlike sites was calculated.", "No site between the atoms was calculated. Each relaxation kept its starting symmetry, so a lower form with less would have been missed. Zero-point motion and the entropy of vibrations are left out.", "An element's sites are numbered in the order in which the structure lists them.", "The values leave out spin–orbit coupling.", "The remaining notes are on the crystal's structure and ground state.", "r²SCAN puts grey tin, the reference for Sn, about 0.1 eV per atom too far below white tin, the metal (against the real difference in Mehl et al., arXiv:2010.07168). So a metal's formation energy can be about 0.1 eV too high for each Sn atom, as our fit to measured intermetallics also finds, with a wide scatter. That changes its energy above the hull only where elemental Sn is a competing phase."], "values": {"replaces": "Sn", "site": ["Sn", "2g", 0, 0.5, 0.266], "heat_of_solution_from_its_element_eV": 3.51, "chemical_potential_of_the_replaced_atom_for_that_heat_from_its_element_eV": 0.0, "heat_of_solution_at_saturation_eV": 3.51, "change_of_volume_Å3_per_solute_atom": -12.1, "solute_moment_μB": 1.2}, "structure": {"cell": {"a": 4.486, "c": 6.37}, "sites": [["Sn", "1a", 0, 0, 0], ["Sn", "2g", 0, 0.5, 0.266], ["Ge", "1c", 0.5, 0.5, 0.5]], "relaxed_in": "r²SCAN", "starting_structure": "an ordered model of a disordered alloy, made by putting other elements into a structure from the Materials Project or the Crystallography Open Database and relaxing it with the learned potential PET-OMat"}, "ground_state": {"method": "r²SCAN", "program": "dft", "energy_above_hull_meV_per_atom": 40, "magnetic_order": "none"}, "notes_on_the_results": {"notes": ["Its heat of solution on Sn2 is 3.51 eV, counted from bcc W (space group Im-3m). That is for the growth of the host that favours the solute most, with a chemical potential, counted from the element at 0 K, of 0.00 eV for Sn, in equilibrium with elemental Ge. It would be 3.92 eV on Ge and 4.06 eV on Sn1, in the growth that favours each. None of the compounds of W that were calculated would form first in that growth, so the heat at saturation is the same. The higher that is, the less dissolves. The host lies 40 meV per atom above its competing phases, which set the chemical potentials. Its own atoms' are on average that much higher, and one element's may be several times that, which would shift the heats.", "Relaxing moves the nearest atoms: 2 Ge by 0.11 Å inwards on average; 2 Sn by 0.18 Å inwards on average. By the cell's stress and the host's bulk modulus, each atom of W would shrink the crystal by 12.1 Å³, or 38% of a mean atom's volume. The W has a moment of 1.23 μB. A real solute's may fluctuate or be screened, which this calculation can't show, and its size and heat depend on it. The cell has a net moment of 2.03 μB, along the solute's."]}, "run_times": {"this_property": ["Choice of a supercell: 3 s on 16 vCPUs (Intel Xeon).", "r²SCAN single point, 9 runs: from 22 s (4 atoms, 1,152 k-points) to 8.2 min (48 atoms, 96 k-points, spin-polarised) on 16 vCPUs (AMD EPYC), summing to 29 min.", "r²SCAN relaxation in a fixed cell, 9 runs (48 atoms, 12 k-points): from 56 s (4 steps) to 2.3 min (spin-polarised, 5 steps) on 16 vCPUs, summing to 13 min.", "Together these used 11 vCPU-hours.", "Its runs, timed or not, include those on the perfect crystal, but not any shared ones behind its elements' energies and its competing phases."]}}